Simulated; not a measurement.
{"formula": "Na2LiUS4", "space_group": "P2/m", "property": "band gap", "method": {"name": "HSE06, without phonons or spin–orbit coupling", "program": "dft", "known_error": "We have no test on such magnets, and in our tests on four magnetic dioxides of actinides HSE06 missed the measured gap by 0.3 eV on average."}, "notes": ["Whether the gap is direct is judged in the zone of the magnetic cell, which is twice as large as the crystal's primitive cell and folds its bands.", "Spin–orbit coupling, which is left out, splits a partly filled f shell, and may change this gap markedly.", "The remaining notes are on the crystal's structure and ground state.", "A partly filled 5f shell has several states in r²SCAN, and a calculation can end in one that is up to 0.1 eV per atom above the lowest, with another gap and another ranking of the magnetic orders.", "The ground state's moments on uranium are the spins alone, without the orbital moments that spin–orbit coupling brings. The real moments on uranium, and their order, may be quite different, or they may vanish.", "r²SCAN puts the filled 5f levels of uranium too high and the empty ones too low, so the real gap may be much wider than r²SCAN's.", "r²SCAN can choose the wrong magnetic order, or give one to a crystal that really has none."], "values": {"band_gap_eV": 2.29, "gap_type": "indirect", "least_direct_gap_eV": 2.38, "band_gap_with_spin_orbit_eV": null}, "structure": {"cell": {"a": 6.55, "b": 4.009, "c": 6.862, "beta": 107.81}, "sites": [["Na", "1a", 0, 0, 0], ["Na", "1e", 0.5, 0.5, 0], ["Li", "1f", 0, 0.5, 0.5], ["U", "1g", 0.5, 0, 0.5], ["S", "2m", 0.258, 0, 0.7233], ["S", "2n", 0.2627, 0.5, 0.2799]], "relaxed_in": "r²SCAN", "starting_structure": "a calculated one from the Alexandria database"}, "ground_state": {"method": "r²SCAN", "program": "dft", "energy_above_hull_meV_per_atom": 20, "band_gap_eV": 1.05, "band_gap_with_spin_orbit_eV": 0.8, "magnetic_order": "antiferromagnetic"}, "notes_on_the_results": {"notes": ["HSE06 with spin–orbit coupling isn't set up here for magnets. The change that the coupling makes in r²SCAN would leave a gap of 2.04 eV, but what it does to this partly filled shell there needn't hold in HSE06."]}, "run_times": {"this_property": ["HSE06 single point with band energies, 2 runs (16 atoms, 24 k-points, bands at 6 k-points, spin-polarised): 6.3 to 7.0 min each on 16 vCPUs (Intel Xeon).", "PBEsol+U single point, 2 runs (16 atoms, 8 k-points, spin-polarised): 12 to 24 s each on 4 vCPUs (Intel Xeon).", "PBEsol+U search for the lowest filling of the orbitals (16 atoms, 8 k-points, spin-polarised, light settings): 15 s on 4 vCPUs (Intel Xeon).", "Together these used 3.6 vCPU-hours."]}}